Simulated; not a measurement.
{"formula": "C12H16O2", "space_group": "P2_1/c", "property": "relaxed structure and formation energy", "method": {"name": "r²SCAN+rVV10", "program": "dft", "known_error": "On molecular and organic crystals with hydrogen in our tests, none with a Hubbard U, it put 14 formation energies 0.1 eV per atom below their measured enthalpies, and made volumes 5% too small, on average. Its competing phases and elements may have used any of our builds. Put on one zero, their energies agreed within 0.13 meV per atom in nine of ten, but about one magnetic run in fifty ended in another state."}, "notes": ["The hull is built from a list of measured and predicted phases of these elements, in the same method. Most of those were relaxed by a learned potential and then loosely by DFT, which in a few left the potential's cell as it was.", "The formation energy leaves out zero-point energy, which matters with so much hydrogen.", "The cohesive energy is relative to free atoms, and not to free molecules.", "An organic compound can lie far above the hull and still keep, since its bonds change only over high barriers.", "The groups are judged by their atoms' distances, and leave out bonds to metals.", "A label such as C1 counts that element's sites, in the structure's order.", "The formation energy is relative to graphite, H₂ molecules and O₂ molecules.", "Our list of phases has no other structure of this formula, so none was compared.", "In a crystal of molecules, the gap in r²SCAN+rVV10 was typically 35 to 45% narrower than by G₀W₀ in our tests."], "structure": {"cell": {"a": 8.194, "b": 5.385, "c": 12.845, "beta": 125.21}, "sites": [["C", "4e", 0.0122, 0.2425, 0.3534], ["C", "4e", 0.0421, 0.528, 0.0976], ["C", "4e", 0.1253, 0.6183, 0.0206], ["C", "4e", 0.2288, 0.1864, 0.9233], ["C", "4e", 0.3384, 0.5413, 0.0747], ["C", "4e", 0.3544, 0.2385, 0.5637], ["H", "4e", 0.1076, 0.6815, 0.5044], ["H", "4e", 0.1485, 0.0886, 0.6787], ["H", "4e", 0.2376, -0.0108, 0.9075], ["H", "4e", 0.2823, 0.2109, 0.3747], ["H", "4e", 0.3035, 0.1614, 0.1145], ["H", "4e", 0.3872, 0.635, 0.0213], ["H", "4e", 0.4371, 0.6028, 0.1739], ["H", "4e", 0.5106, 0.2094, 0.1094], ["O", "4e", 0.1195, 0.6389, 0.7384]], "relaxed_in": "r²SCAN+rVV10", "before_relaxation": {"source": "a measured one from the Crystallography Open Database", "space_group": "P2_1/c", "cell": {"a": 8.342, "b": 5.661, "c": 13.078, "beta": 126.33}, "sites": [["C", "4e", 0.0119, 0.2401, 0.3613], ["C", "4e", 0.0413, 0.5342, 0.0943], ["C", "4e", 0.1243, 0.6057, 0.0199], ["C", "4e", 0.2226, 0.2031, 0.9247], ["C", "4e", 0.3322, 0.5341, 0.0737], ["C", "4e", 0.3506, 0.2254, 0.5626], ["H", "4e", 0.1062, 0.7276, 0.5032], ["H", "4e", 0.134, 0.0669, 0.6639], ["H", "4e", 0.2351, 0.0362, 0.9183], ["H", "4e", 0.2687, 0.2168, 0.3819], ["H", "4e", 0.3057, 0.1926, 0.1056], ["H", "4e", 0.3759, 0.6148, 0.0297], ["H", "4e", 0.4182, 0.5799, 0.1614], ["H", "4e", 0.4871, 0.2328, 0.1024], ["O", "4e", 0.1178, 0.6404, 0.7251]]}}, "values": {"formation_energy_eV_per_atom": -0.192, "energy_above_hull_meV_per_atom": 150, "cohesive_energy_eV_per_atom": 4.71, "band_gap_eV": 3.75, "gap_is_direct": false, "least_direct_gap_eV": 3.79, "density_g_per_cm3": 1.38, "volume_Å3_per_atom": 7.72, "magnetic_order": "none", "covalent_groups_of_non_metals_per_formula_unit": {"C12H16O2": 1}, "dimensions_of_bonding": 0, "is_polar": false, "nearest_neighbours_Å": {"C–H": 1.09, "C–O": 1.22}, "neighbours": {"C1": "1 O at 1.22 Å and 2 C at 1.50 Å", "C2 and C3": "1 H at 1.09 Å and 3 C at 1.50 to 1.57 Å", "C4, C5 and C6": "2 H at 1.09 to 1.10 Å (106 to 107° apart) and 2 C at 1.50 to 1.53 Å (C–C–C 110 to 113°)", "H1, H2, H3, H4, H5, H6, H7 and H8": "1 C at 1.09 to 1.10 Å", "O": "1 C at 1.22 Å"}, "lowest_mixture_of_other_formulas": [{"formula": "CH4", "space_group": "I-43m", "share_of_atoms": 0.5, "formation_energy_eV_per_atom": -0.258, "structure_is_from": "the Materials Project"}, {"formula": "C", "share_of_atoms": 0.3}, {"formula": "H2O", "space_group": "R-3", "share_of_atoms": 0.2, "formation_energy_eV_per_atom": -1.067, "structure_is_from": "the Materials Project"}], "energy_above_that_mixture_meV_per_atom": 150}, "measured": ["Measured at 298 K: a = 8.342 Å, b = 5.661 Å, c = 13.078 Å and β = 126.33° (Acta Crystallographica C, 1997; COD 2006883). The relaxed volume is 6.9% smaller. In the measured cell, the relaxed fractional coordinates put every atom but H within 0.17 Å of its measured place, and every H within 0.31 Å. A measured place of H is often rough, above all where it was found with X-rays, which hardly see H and put it too near the atom that it is bonded to."], "notes_on_the_results": {"notes": ["DFT reaches this structure both by itself and after a learned potential has taken the relaxation's first steps. No distortion of lower symmetry was looked for, except any that an order of spins or orbitals brings, so the crystal may be unstable against one.", "Its volume ends 7% smaller than in the measured structure from which it began. The calculation leaves out thermal and zero-point expansion.", "The strongest bonds, judged by their lengths, form separate C₁₂H₁₆O₂ groups, and the shortest contact between those is H–H at 2.25 Å. Between atoms other than H it is C–O at 2.95 Å.", "No moments survive from a start with parallel spins.", "The band gap is indirect, from the zone-boundary point k = (0.5, 0, 0) to a point near k = (0.5, 0.3, 0). The least direct gap lies at a point near k = (0.5, 0.2, 0). Here k is in the reciprocal axes of the conventional cell."]}, "run_times": {"relaxation_and_ground_state": ["The learned potential PET-MAD, first guess at the structure, which DFT may not use (60 atoms): 35 s on 4 vCPUs (Intel Xeon).", "r²SCAN+rVV10 single point, 2 runs (60 atoms, spin-polarised): 8 s (18 k-points) and 22 s (24 k-points) on 16 vCPUs (Intel Xeon).", "r²SCAN+rVV10 relaxation, 5 runs (60 atoms): from 5 s (24 k-points, 2 steps) to 23 s (18 k-points, 15 steps) on 16 vCPUs, summing to 63 s.", "r²SCAN+rVV10 single point with band energies, 2 runs (60 atoms, 24 k-points): 9 s (bands at 53 k-points) and 13 s (bands at 73 k-points) on 16 vCPUs.", "Together these used 33 vCPU-minutes."]}}